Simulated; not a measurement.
{"formula": "BaSr2CaAg", "space_group": "P4/mmm", "property": "magnetic moments under pressure", "method": {"name": "r²SCAN, from cells of slightly less and more volume with the shape and atoms relaxed, at 0 K", "program": "dft", "known_error": "In our tests of r²SCAN on three strongly magnetic metals, the net moment's fall with pressure was within 12% of the measured one in two of them, but three times too small in YFe₂, and in 29 crystals whose d ln m/d ln V was 1 or more, another meta-GGA found no magnetic order in half, and typically differed by a factor of two in the rest."}, "caution": "The crystal's structure or ground state is in some doubt; see the notes after the results.", "structure": {"cell": {"a": 6.3, "c": 6.074}, "sites": [["Ba", "1a", 0, 0, 0], ["Sr", "2e", 0, 0.5, 0.5], ["Ca", "1c", 0.5, 0.5, 0], ["Ag", "1d", 0.5, 0.5, 0.5]], "relaxed_in": "r²SCAN", "starting_structure": "a calculated one from the Alexandria database"}, "values": {"log_moment_slope_with_log_volume": 0.08, "hydrostatic_bulk_modulus_GPa": 17.0}, "ground_state": {"method": "r²SCAN", "program": "dft", "energy_above_hull_meV_per_atom": 45, "magnetic_order": "ferromagnetic"}, "notes_on_the_results": {"notes": ["With 2% less and more volume (steps of 0.02 in ln V), and the shape and atoms relaxed, in the same magnetic order, the pressure changes by +0.35 and −0.33 GPa, which is a bulk modulus of 17.0 GPa. Each 1% of volume changes a by 0.33% and c by 0.34%.", "The integral of the spin density's size, which is 0.33 μB per atom, changes by −0.21% when squeezed and by +0.09% when stretched, so d ln m/d ln V is 0.08. The net moment changes by +0.001 and −0.002 μB per formula unit.", "The remaining notes are on the crystal's structure and ground state.", "DFT often gives a metal weak moments that the real one lacks, so this one's may not be real."]}, "run_times": {"this_property": ["r²SCAN relaxation in a fixed cell, 5 runs (5 atoms, 360 k-points, spin-polarised, 1 step): 16 to 45 s each on 16 vCPUs (Intel Xeon), summing to 2.3 min."]}}